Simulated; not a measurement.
{"formula": "Ca4CoO6", "space_group": "R-3c", "property": "magnetic ordering temperature, exchange couplings and magnons", "method": {"name": "r²SCAN+U (U = 2.3 eV on Co) fit to collinear orders' energies, with a classical Monte Carlo", "program": "The DFT code and UppASD 6.0.2", "known_error": "On oxides and fluorides with a U it was mostly too low, and came within a quarter of the measured ordering temperature for 7 of 9 in our first test but only 1 of 11 in a second, where it gave 0.1 to 2 times the measured one, and it was far too high for a ferromagnetic iodide."}, "notes": ["These values belong to the calculated collinear order, which may well not be the real one, and another order would have others.", "The couplings are from the energies of collinear orders, with the relaxed crystal held. 18 runs were made, in cells of up to 44 atoms. The k-meshes have 54 to 108 points.", "The model leaves out anisotropy, which can hold a collinear order against a small gain.", "The Curie–Weiss temperature is much rougher than an ordering temperature, and can have the wrong sign where couplings compete.", "A coupling's neighbours are the number of such pairs that an atom of its first site has, on average.", "With the same couplings, quantum spins S would have mean-field and Curie–Weiss temperatures (S + 1)/S times as large as these classical ones.", "With a U the couplings and magnons may still be too strong. Classical spins order too low, which can hide that in the temperature.", "The remaining notes are on the crystal's structure and ground state.", "In our tests on oxides, the gap in r²SCAN with a U missed measured ones by 0.5 eV on average, and was about as often too wide as too narrow.", "r²SCAN+U can choose the wrong magnetic order, or give one to a crystal that really has none."], "caution": "Some of these results are doubtful; see the notes after them.", "values": {"neel_temperature_K": null, "mean_field_temperature_K": null, "curie_weiss_temperature_K": -3.6, "model_keeps_the_order": false, "magnon_bandwidth_meV": null, "mean_spins_with_what_they_induce_μB": {"Co": 1.0}, "chief_couplings": [{"pair": "Co–Co", "distance_Å": 5.53, "neighbours": 2, "spins": "opposed", "J_meV": 0.01}, {"pair": "Co–Co", "distance_Å": 5.58, "neighbours": 4, "spins": "opposed", "J_meV": -0.29}, {"pair": "Co–Co", "distance_Å": 5.58, "neighbours": 2, "spins": "opposed", "J_meV": 0.16}, {"pair": "Co–Co", "distance_Å": 6.43, "neighbours": 2, "spins": "parallel", "J_meV": -0.19}, {"pair": "Co–Co", "distance_Å": 6.43, "neighbours": 2, "spins": "parallel", "J_meV": 0.07}, {"pair": "Co–Co", "distance_Å": 6.43, "neighbours": 2, "spins": "parallel", "J_meV": 0.05}, {"pair": "Co–Co", "distance_Å": 9.06, "neighbours": 2, "spins": "parallel", "J_meV": 0.0}]}, "structure": {"cell": {"a": 9.114, "c": 11.065}, "sites": [["Ca", "6a", 0, 0, 0.25], ["Ca", "18e", 0.369, 0, 0.25], ["Co", "6b", 0, 0, 0], ["O", "36f", 0.0293, 0.1846, 0.4003]], "relaxed_in": "r²SCAN+U (U = 2.3 eV on Co)", "starting_structure": "a calculated one from the Alexandria database"}, "ground_state": {"method": "r²SCAN+U", "program": "dft", "energy_above_hull_meV_per_atom": 20, "magnetic_order": "antiferromagnetic"}, "notes_on_the_results": {"notes": ["They are fitted to E = −Σ J e·e over pairs of unit vectors, so a positive J favours parallel spins. There are 7 couplings, out to 9.1 Å, which take in those of longer bonds. The fit has no separate term for 2 bonds within that reach, the shortest at 9.06 Å, so their couplings are either missing or taken in by others. The fit misses the energies by 0.00 meV per spin, where those energies span 1.5 meV per spin. Its orbitals' filling has less symmetry than its atoms, so pairs that only the atoms' symmetry relates have couplings of their own, and the spins' order is given its best orientation to the orbitals. The model keeps that filling at every temperature. One of the orders lies 0.63 meV per spin below the calculated order.", "All of one atom's couplings add up to: Co +0.68 meV. In such a sum each counts as positive where it favours this order. In the model, parallel spins lie 0.80 meV per spin above this order, with the structure held.", "Cooled in UppASD, the model ends in another collinear order, 0.63 meV per spin below this order. That gain is 65.1% of the cooled state's energy. In that state the Co–Co pairs at 5.58 Å that are opposed in this order have a mean cosine of −0.33, and the Co–Co pairs at 6.43 Å that are parallel in this order have a mean cosine of −0.33.", "In a classical Monte Carlo (UppASD) the cooled state orders at 5.7 K, against 7.5 K in mean field. Since that state isn't the collinear order that was calculated, neither of its temperatures is given as a value."]}, "run_times": {"this_property": ["r²SCAN+U single point, 18 runs (spin-polarised): from 13 s (22 atoms, 108 k-points) to 3.0 min (44 atoms, 64 k-points) on 16 vCPUs (Intel Xeon), summing to 25 min.", "UppASD, classical Heisenberg Monte Carlo temperature scan with the model's ground state (2 spins and 16 couplings per cell, supercells of some thousands of spins): 37 s on 16 vCPUs (AMD EPYC).", "Together these used 6.8 vCPU-hours."]}}